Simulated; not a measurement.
{"formula": "AgZnCl3", "space_group": "C2/c", "property": "electric field gradients and quadrupole couplings", "method": {"name": "r²SCAN+rVV10", "program": "dft", "known_error": "In our tests on 74 crystals, 83 quadrupole couplings of various elements lay typically 10% from the measured ones, and within 25% four times in five, though small ones can be far off."}, "notes": ["The gradients are for atoms at rest. Vzz is the tensor's principal value of largest size. A coupling is the size of eQVzz/h, for the isotope's tabulated quadrupole moment Q (Stone, IAEA, INDC(NDS)-0833, 2021). A site's number counts its element's sites in the structure's order.", "The remaining notes are on the crystal's structure and ground state.", "r²SCAN+rVV10 puts Cu's and Ag's filled d levels too high, so such a compound's gap is typically 1 to 2 eV too narrow, and can close."], "values": {"sites": {"Ag1": {"Vzz_1e21_V_per_m2": -1.2, "asymmetry": 0.66}, "Ag2": {"Vzz_1e21_V_per_m2": -6.49, "asymmetry": 0.31}, "Zn": {"Vzz_1e21_V_per_m2": -2.92, "asymmetry": 0.75, "isotope": "67Zn", "quadrupole_coupling_size_MHz": 8.6, "highest_NQR_line_MHz": 2.37}, "Cl1": {"Vzz_1e21_V_per_m2": 10.8, "asymmetry": 0.15, "Vzz_axis": "towards a neighbouring Zn", "isotope": "35Cl", "quadrupole_coupling_size_MHz": 21.3, "highest_NQR_line_MHz": 10.7}, "Cl2": {"Vzz_1e21_V_per_m2": 11.1, "asymmetry": 0.62, "Vzz_axis": "towards a neighbouring Zn", "isotope": "35Cl", "quadrupole_coupling_size_MHz": 21.9, "highest_NQR_line_MHz": 11.6}, "Cl3": {"Vzz_1e21_V_per_m2": -12.5, "asymmetry": 0.52, "Vzz_axis": "at 90° to its shortest bond (to Zn)", "isotope": "35Cl", "quadrupole_coupling_size_MHz": 24.8, "highest_NQR_line_MHz": 12.9}}}, "structure": {"cell": {"a": 12.62, "b": 11.525, "c": 6.574, "beta": 102.34}, "sites": [["Ag", "4e", 0, 0.0992, 0.25], ["Ag", "4e", 0, 0.7274, 0.25], ["Zn", "8f", 0.1981, 0.4128, 0.2817], ["Cl", "8f", 0.1204, 0.0837, 0.64], ["Cl", "8f", 0.1308, 0.2518, 0.1144], ["Cl", "8f", 0.1321, 0.4271, 0.5837]], "relaxed_in": "r²SCAN+rVV10", "starting_structure": "a calculated one from the Alexandria database"}, "ground_state": {"method": "r²SCAN+rVV10", "program": "dft", "energy_above_hull_meV_per_atom": 15, "magnetic_order": "none"}, "notes_on_the_results": {"notes": ["By Löwdin's projections, Cl1's p orbital along the axis of Vzz holds 1.79 electrons, and the two across it 1.93 each on average; Cl2's p orbital along the axis of Vzz holds 1.79 electrons, and the two across it 1.93 each on average; Cl3's p orbital along the axis of Vzz holds 1.98 electrons, and the two across it 1.84 each on average. These counts move charge from anions to cations, so they compare only between sites with like neighbours, and to about 0.03 electron. In our tests an imbalance of under 0.2 electron followed the gradient poorly."]}, "run_times": {"this_property": ["r²SCAN+rVV10 single point with electric field gradients (20 atoms, 90 k-points): 14 s on 16 vCPUs (Intel Xeon).", "r²SCAN+rVV10 single point (20 atoms, 90 k-points): 25 s on 16 vCPUs (Intel Xeon).", "Together these used 10 vCPU-minutes."]}}